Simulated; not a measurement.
{"material": "amorphous Zn₆₀Sn₄₀ oxide", "family": "amorphous oxide semiconductors", "design": {"base": "Zn", "second": "Sn", "second_percent": 40, "third": null, "third_percent": 0, "fourth": null, "fourth_percent": 0}, "nominal_atomic_percent": {"O": 58.33, "Sn": 16.67, "Zn": 25.0}, "method": "One cell of this glass, which learned potentials quenched from the melt and DFT then relaxed. One cell's values scatter about the glass's. Springs kept the hot anions from pairing. So fast a quench leaves more disorder than a real glass has, and the composition may really crystallise or unmix. VASP then calculated the cells in r²SCAN+rVV10 at one k-point, without spin. A cell counts as relaxed if no force is over 0.15 eV/Å. A learned potential proposes how the ions follow a strain or a field, and directions in which it slides are pinned. That can leave one cell's modulus a fifth too high. The moduli are Voigt's averages, an upper bound. Neighbours are counted within 1.32 times the cation's usual distance to its three nearest anions, and their means are over the cations. The mean bond length averages each kind of bond's median. The formation energy is from the elements' crystals and molecules, whose runs had their own cutoff and k-meshes, with no correction. The electrons' responses are plain r²SCAN's. ε∞ is from our DFT code, by perturbation theory on a 3×3×3 mesh, with the cells as VASP had relaxed them. The ions' part of κ is VASP's, with Born charges from a finite field at one k-point. The spectrum is VASP's, of independent electrons on a 3×3×3 mesh, with the empty bands raised by HSE06's shift. Tauc's line is fitted where α is 30,000 to 200,000 per cm, and no gap is given where it ends well below the cells' lowest transitions. The index is at 633 nm, from our DFT code's ε∞, with that spectrum's dispersion.", "check_against_measurements": {"summary": "Against measurements on dense films and bulk glasses of oxides and oxynitrides, this method's mean error, and its root-mean-square error in a change, were: density 1% low and 5% (45 cases); Young's modulus 18% low and 21% (29 cases); index 1% high and 3% (34 cases); dielectric constant κ 3% low and 37% (76 cases); Tauc gap 13% low and 23% (31 cases, and 1 with no value). Over amorphous materials of all sorts, they were 1% high and 2% for 50 bond lengths, and 1% high and 13% for 53 coordination numbers. No formation energy or thermal conductivity was compared. Those cases had ε∞ from VASP's finite field at one k-point, so the index and κ with our DFT code's ε∞ haven't been compared with measurements.", "properties": {"density": {"bar": "met", "least_change_taken_as_resolved": "12%"}, "Young's modulus": {"bar": "missed, with an error in a change of 21% (23% among films), against a bar of 11% and 64% for predicting no change", "least_change_taken_as_resolved": "26%"}, "refractive index": {"bar": "missed, with an error in a change of 4.1% among films, against a bar of 3.5% and 19% for predicting no change", "least_change_taken_as_resolved": "7%"}, "dielectric constant κ": {"bar": "missed, with an error in a change of 37% (45% among films), against a bar of 15% and 90% for predicting no change", "least_change_taken_as_resolved": "57%"}, "mean bond length": {"bar": "missed, with an error in a change of 2.7% among films, against a bar of 2% and 22% for predicting no change", "least_change_taken_as_resolved": "4%"}, "mean coordination number": {"bar": "missed, with an error in a change of 13% (15% among films), against a bar of 10% and 69% for predicting no change", "least_change_taken_as_resolved": "17%"}}}, "atoms_in_the_cell": {"O": 59, "Sn": 17, "Zn": 25}, "density_g_per_cm3": 6.23, "youngs_modulus_gpa": 123.458, "mean_coordination": 5.071, "mean_bond_length_angstrom": 2.042, "formation_energy_ev_per_atom": -1.67, "static_dielectric_constant": 14.237, "refractive_index": 2.161, "bulk_modulus_gpa": 112.131, "shear_modulus_gpa": 46.889, "electronic_dielectric_constant": 4.352, "hse06_gap_between_levels_at_gamma_ev": 2.079, "failures": [], "structure_from_the_learned_potential": {"cubic_cell_side_angstrom": 10.719, "positions_angstrom": {"O": [[4.128, 0.881, 1.948], [8.895, 5.695, 2.788], [4.108, 1.576, 7.323], [1.198, 5.629, 2.182], [1.314, 9.748, 8.169], [5.824, 5.834, 3.612], [7.434, 1.52, 6.848], [7.584, 4.034, 0.605], [7.291, 9.372, 5.941], [2.73, 3.526, 3.275], [6.674, 0.963, 3.812], [1.598, 1.687, 9.358], [0.429, 5.884, 5.034], [6.794, 6.493, 1.18], [8.371, 6.398, 5.519], [10.711, 8.314, 2.967], [2.059, 8.643, 4.831], [9.407, 9.62, 8.196], [1.415, 1.793, 1.395], [7.812, 6.971, 8.467], [5.082, 8.979, 1.566], [4.04, 0.181, 4.471], [6.366, 9.992, 8.532], [10.201, 1.256, 7.255], [9.647, 0.7, 4.729], [7.787, 3.569, 4.055], [5.774, 5.274, 9.679], [4.719, 8.015, 9.556], [2.724, 7.742, 2.314], [7.855, 8.552, 3.092], [1.618, 3.508, 6.481], [9.121, 1.487, 9.644], [10.542, 3.118, 3.81], [8.282, 1.473, 1.723], [5.387, 6.991, 6.673], [10.443, 3.905, 0.799], [6.834, 4.572, 6.869], [10.656, 6.316, 7.659], [3.386, 4.748, 7.67], [1.504, 0.825, 5.287], [2.382, 7.353, 7.367], [4.037, 5.531, 1.193], [1.821, 8.056, 10.47], [4.869, 8.504, 4.218], [3.923, 9.432, 7.108], [1.717, 5.192, 9.913], [8.929, 4.464, 9.002], [9.396, 6.795, 0.016], [5.602, 3.372, 2.13], [1.73, 10.268, 2.605], [6.237, 0.884, 0.081], [3.878, 2.841, 10.192], [7.563, 9.096, 0.148], [9.503, 3.735, 6.375], [10.108, 9.074, 5.694], [4.804, 3.277, 4.947], [3.628, 10.349, 10.122], [3.035, 6.122, 4.969], [10.34, 9.997, 0.033]], "Sn": [[2.342, 6.374, 0.694], [0.203, 2.359, 5.667], [2.945, 8.818, 8.876], [1.439, 6.971, 3.71], [0.073, 0.392, 9.09], [7.174, 4.747, 2.482], [8.767, 10.62, 6.519], [2.907, 1.321, 0.234], [5.676, 9.715, 10.417], [1.029, 3.53, 2.23], [1.661, 5.547, 6.678], [8.779, 5.502, 7.246], [0.571, 10.01, 4.283], [3.749, 7.869, 5.84], [6.176, 1.454, 1.956], [3.632, 9.603, 2.876], [7.692, 5.704, 10.188]], "Zn": [[3.719, 1.961, 3.765], [9.044, 2.747, 0.407], [5.055, 4.006, 0.331], [6.498, 8.331, 7.595], [4.152, 4.775, 3.671], [5.117, 6.815, 0.25], [8.715, 2.605, 8.033], [2.479, 3.572, 9.076], [8.902, 8.418, 9.643], [5.98, 10.154, 4.702], [6.466, 5.897, 5.402], [8.485, 0.062, 0.375], [10.545, 5.251, 10.125], [5.232, 5.355, 7.859], [5.732, 0.827, 7.728], [3.106, 0.305, 6.293], [0.201, 8.297, 7.365], [6.167, 7.742, 2.767], [3.67, 3.206, 6.475], [8.973, 7.446, 1.942], [9.496, 4.855, 4.408], [0.856, 9.147, 1.22], [8.588, 8.14, 4.751], [8.612, 1.845, 3.577], [6.647, 2.958, 5.553]]}}, "structure_relaxed_by_dft": {"cubic_cell_side_angstrom": 10.7, "positions_angstrom": {"O": [[4.126, 0.883, 1.948], [8.886, 5.71, 2.785], [4.083, 1.591, 7.333], [1.185, 5.625, 2.186], [1.311, 9.739, 8.149], [5.817, 5.832, 3.602], [7.416, 1.506, 6.824], [7.594, 4.027, 0.615], [7.279, 9.341, 5.93], [2.719, 3.522, 3.26], [6.657, 0.993, 3.83], [1.583, 1.689, 9.343], [0.425, 5.891, 5.043], [6.794, 6.487, 1.181], [8.349, 6.38, 5.512], [10.688, 8.306, 2.963], [2.064, 8.639, 4.819], [9.386, 9.599, 8.177], [1.395, 1.776, 1.401], [7.796, 6.95, 8.451], [5.07, 8.961, 1.558], [4.037, 0.181, 4.474], [6.35, 9.977, 8.518], [10.178, 1.25, 7.236], [9.627, 0.686, 4.71], [7.784, 3.579, 4.049], [5.767, 5.257, 9.67], [4.703, 7.991, 9.536], [2.724, 7.732, 2.312], [7.84, 8.566, 3.088], [1.62, 3.499, 6.454], [9.093, 1.477, 9.623], [10.517, 3.107, 3.799], [8.274, 1.465, 1.725], [5.377, 6.972, 6.661], [10.439, 3.906, 0.784], [6.824, 4.543, 6.865], [10.637, 6.288, 7.67], [3.377, 4.743, 7.659], [1.504, 0.825, 5.273], [2.368, 7.346, 7.353], [4.025, 5.523, 1.207], [1.811, 8.048, 10.446], [4.861, 8.485, 4.21], [3.92, 9.423, 7.102], [1.738, 5.184, 9.895], [8.911, 4.445, 8.989], [9.391, 6.78, 0.01], [5.594, 3.376, 2.13], [1.73, 10.255, 2.597], [6.239, 0.873, 0.087], [3.867, 2.827, 10.192], [7.542, 9.057, 0.149], [9.498, 3.73, 6.365], [10.1, 9.054, 5.686], [4.795, 3.283, 4.927], [3.615, 10.325, 10.108], [3.029, 6.11, 4.956], [10.304, 9.965, 0.023]], "Sn": [[2.333, 6.372, 0.7], [0.2, 2.351, 5.657], [2.935, 8.802, 8.856], [1.437, 6.962, 3.707], [0.064, 0.389, 9.066], [7.17, 4.749, 2.48], [8.749, 10.591, 6.5], [2.891, 1.311, 0.241], [5.662, 9.691, 10.397], [1.022, 3.524, 2.225], [1.661, 5.535, 6.673], [8.761, 5.485, 7.235], [0.568, 9.993, 4.271], [3.749, 7.859, 5.829], [6.171, 1.461, 1.96], [3.629, 9.591, 2.876], [7.683, 5.693, 10.172]], "Zn": [[3.716, 1.961, 3.763], [9.047, 2.735, 0.402], [5.043, 4.0, 0.33], [6.504, 8.31, 7.583], [4.144, 4.775, 3.636], [5.11, 6.808, 0.263], [8.674, 2.6, 8.016], [2.478, 3.545, 9.048], [8.913, 8.409, 9.637], [5.982, 10.135, 4.694], [6.444, 5.864, 5.395], [8.442, 0.063, 0.357], [10.543, 5.247, 10.073], [5.226, 5.337, 7.85], [5.709, 0.832, 7.721], [3.094, 0.312, 6.295], [0.206, 8.271, 7.35], [6.156, 7.73, 2.773], [3.659, 3.208, 6.445], [8.943, 7.457, 1.921], [9.482, 4.86, 4.406], [0.846, 9.145, 1.213], [8.583, 8.113, 4.737], [8.615, 1.856, 3.568], [6.629, 2.918, 5.517]]}}, "run_times": ["r²SCAN response to a field in our DFT code, 4 runs (101 to 103 atoms): 27 to 33 s each on one H100."]}